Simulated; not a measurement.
{"formula": "La2AgGaS5", "space_group": "Cmc2_1", "property": "spin–orbit splittings at the band edges", "method": {"name": "r²SCAN with spin–orbit coupling", "program": "dft", "known_error": "In our tests on 11 semiconductors with no atom heavier than tellurium, r²SCAN's split-off energies were typically 5% under the measured ones (in Carrier and Wei, arXiv:cond-mat/0403409), while its gaps are usually too narrow, and its spin splittings have had only one test against measurement (Sakano et al., arXiv:1205.3005)."}, "notes": ["The bands, and so the gap, were made self-consistent with spin–orbit coupling, with no atom moved.", "Coordinates of k are in the reciprocal axes of the conventional cell.", "The remaining notes are on the crystal's structure and ground state.", "r²SCAN puts Cu's and Ag's filled d levels too high, so such a compound's gap is typically 0.6 to 1.1 eV too narrow, and can close."], "structure": {"cell": {"a": 3.954, "b": 17.635, "c": 11.471}, "sites": [["Ag", "4a", 0, 0.2261, 0], ["La", "4a", 0, 0.1215, 0.34], ["La", "4a", 0, 0.128, 0.7231], ["Ga", "4a", 0, 0.4341, 0.5735], ["S", "4a", 0, 0.0409, 0.9701], ["S", "4a", 0, 0.2916, 0.3473], ["S", "4a", 0, 0.3194, 0.6642], ["S", "4a", 0, 0.3674, 0.0266], ["S", "4a", 0, 0.4982, 0.7475]], "relaxed_in": "r²SCAN", "starting_structure": "a calculated one from the Alexandria database"}, "values": {"r²SCAN_gap_without_the_coupling_eV": 1.51, "r²SCAN_gap_with_the_coupling_eV": 1.49, "valence_top_at": "near k = (0.24, 0, 0)", "conduction_bottom_at": "Γ", "valence_spin_splitting_meV": 41, "conduction_spin_splitting_meV": 0, "conduction_spin_splitting_coefficient_α_eV_Å": "under 0.05"}, "ground_state": {"method": "r²SCAN", "program": "dft", "energy_above_hull_meV_per_atom": 42, "magnetic_order": "none"}, "notes_on_the_results": {"notes": ["Without the coupling, neither edge is a threefold level that lies clear of the other bands, so no split-off energy is given.", "Spins at the valence edge: the band's two branches lie 41 meV apart, with their spins along [0 1 0]. The edge is a valley away from the k-points at which time reversal makes them meet, so it has no linear coefficient.", "Spins at the conduction edge: the band's two branches lie within 1 meV of each other. Near Γ they have no splitting that is linear in k, or one with a coefficient under 0.05 eV Å. The fit gives about 0.021, which is too small to be resolved here."]}, "run_times": {"this_property": ["r²SCAN+SOC single point with band energies (18 atoms, 24 k-points, with a search for the band edges over many further k-points): 2.1 min on 16 vCPUs (AMD EPYC)."]}}